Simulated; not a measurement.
{"formula": "RbAlF4", "space_group": "I4/mcm", "property": "Bader charges", "method": {"name": "r²SCAN, with Bader's analysis of the density", "program": "our DFT code", "known_error": "In our tests on over 100 crystals, our DFT code's and VASP's mean charges of an element differed by 0.01 e in the median, and by about 0.3 e at most, in perchlorates, where our DFT code's match a calculation with all the electrons."}, "notes": ["A Bader charge is not an oxidation state: in a salt it's usually smaller, and in an alloy it also counts how the atoms share the space.", "Our own script averages the atoms' charges, and gives any maximum of the density on a bond between two like atoms of a non-metal or metalloid to those atoms.", "The remaining notes are on the crystal's structure and ground state.", "A real form can lie above another if it is made at high pressure or temperature. DFT can also misrank two forms, as r²SCAN puts rutile above anatase, and hcp Co above bcc.", "The gap of a halide in r²SCAN is typically 25 to 35% too narrow, by our tests."], "values": {"mean_charges_e": {"Rb": 0.92, "Al": 2.64, "F": -0.89}, "mean_basin_volumes_Å3": {"Rb": 24.9, "Al": 3.0, "F": 14.4}}, "structure": {"cell": {"a": 11.682, "c": 12.531}, "sites": [["Rb", "4a", 0, 0, 0.25], ["Rb", "16l", 0.1595, 0.6595, 0.1864], ["Al", "4d", 0, 0.5, 0], ["Al", "16k", 0.0767, 0.2077, 0], ["F", "8g", 0, 0.5, 0.1395], ["F", "8h", 0.2808, 0.7808, 0], ["F", "16k", 0.0013, 0.6558, 0], ["F", "16k", 0.0665, 0.8578, 0], ["F", "32m", 0.0795, 0.2091, 0.1404]], "relaxed_in": "r²SCAN", "starting_structure": "a measured one from the Crystallography Open Database"}, "ground_state": {"method": "r²SCAN", "program": "our DFT code", "energy_above_hull_meV_per_atom": 6, "magnetic_order": "none"}, "notes_on_the_results": {"notes": ["The remaining notes are on the crystal's structure and ground state.", "The crystal's relaxation began in space group I-4c2 with 60 atoms in the primitive cell, and ended within 0.03 Å of the higher symmetry of space group I4/mcm.", "The crystal lies 6 meV per atom above another structure of this formula, a measured one (COD 1000455) in space group P4/mbm."]}, "run_times": {"this_property": ["Our DFT code, r²SCAN single point with Bader charges (60 atoms, 75 k-points): 15 s on 16 vCPUs (AMD EPYC)."]}}